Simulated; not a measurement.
{"formula": "Ca2RhIr2", "space_group": "Immm", "property": "altermagnetism and spin splitting", "method": {"name": "r²SCAN", "program": "dft", "known_error": "Its classing of a given order agreed with a second analysis for all 137 antiferromagnets in our tests, so it is as sure as the calculated order and structure."}, "notes": ["In the calculated order, spins are parallel out to 4.61 Å, and opposed in all of the Rh–Rh pairs at 4.93 Å and in half at 5.65 Å. The real crystal's pattern can be another.", "The values leave out spin–orbit coupling.", "The remaining notes are on the crystal's structure and ground state.", "The magnetic orders were compared without spin–orbit coupling, which is strong on Rh, and can change which is lowest.", "r²SCAN can give a metal moments that are too large, or that the real one lacks, and can choose the wrong order."], "caution": "The crystal's structure or ground state is in some doubt; see the notes after the results.", "values": {"is_altermagnet": false, "largest_spin_moment_within_a_sphere_μB": 0.42}, "structure": {"cell": {"a": 4.613, "b": 4.925, "c": 9.056}, "sites": [["Ca", "4i", 0, 0, 0.3067], ["Rh", "2b", 0, 0.5, 0.5], ["Ir", "4g", 0, 0.2551, 0]], "relaxed_in": "r²SCAN", "starting_structure": "a calculated one from the Alexandria database"}, "ground_state": {"method": "r²SCAN", "program": "dft", "energy_above_hull_meV_per_atom": 45, "magnetic_order": "antiferromagnetic", "kind_of_order_is_decided_in_this_method": false}, "notes_on_the_results": {"notes": ["It isn't an altermagnet, since a translation takes one spin's atoms to the other's, which makes the two spins' bands the same at every k-point. None of the orders that were searched is one.", "The remaining notes are on the crystal's structure and ground state.", "The magnetic order is undecided, since the lowest states are too close to rank with confidence."]}}